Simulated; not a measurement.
{"formula": "La5As4Te", "space_group": "Immm", "property": "electric field gradients and quadrupole couplings", "method": {"name": "r²SCAN+rVV10", "program": "dft", "known_error": "In our tests on 74 crystals, 83 quadrupole couplings of various elements lay typically 10% from the measured ones, and within 25% four times in five, though small ones can be far off."}, "notes": ["The gradients are for atoms at rest. Vzz is the tensor's principal value of largest size. A coupling is the size of eQVzz/h, for the isotope's tabulated quadrupole moment Q (Stone, IAEA, INDC(NDS)-0833, 2021). A site's number counts its element's sites in the structure's order.", "Spin–orbit coupling is left out, which can move the gradients at and beside Te. In our tests it moved some heavy elements' by next to nothing, and Bi's in Bi₂Se₃ by over half.", "At La1, La2, La3 and Te, a coarser mesh of k-points may change the gradient by up to a quarter, or by 0.04 × 10²¹ V/m² where it is small."], "caution": "The crystal's structure or ground state is in some doubt; see the notes after the results.", "values": {"sites": {"La1": {"Vzz_1e21_V_per_m2": 3.88, "asymmetry": 0.12, "isotope": "139La", "quadrupole_coupling_size_MHz": 19.3, "highest_NQR_line_MHz": 4.14}, "La2": {"Vzz_1e21_V_per_m2": 1.1, "asymmetry": 0.08, "isotope": "139La", "quadrupole_coupling_size_MHz": 5.49, "highest_NQR_line_MHz": 1.18}, "La3": {"Vzz_1e21_V_per_m2": -1.96, "asymmetry": 0.64, "isotope": "139La", "quadrupole_coupling_size_MHz": 9.75, "highest_NQR_line_MHz": 2.0}, "As1": {"Vzz_1e21_V_per_m2": 1.27, "asymmetry": 0.1, "Vzz_axis": "along b (towards a neighbouring La)", "isotope": "75As", "quadrupole_coupling_size_MHz": 9.57, "highest_NQR_line_MHz": 4.79}, "As2": {"Vzz_1e21_V_per_m2": 1.86, "asymmetry": 0.59, "Vzz_axis": "along b (towards a neighbouring La)", "isotope": "75As", "quadrupole_coupling_size_MHz": 14.0, "highest_NQR_line_MHz": 7.38}, "Te": {"Vzz_1e21_V_per_m2": -5.55, "asymmetry": 0.07}}}, "structure": {"cell": {"a": 4.389, "b": 6.242, "c": 22.085}, "sites": [["La", "2a", 0, 0, 0], ["La", "4i", 0, 0, 0.1989], ["La", "4i", 0, 0, 0.3904], ["As", "4j", 0.5, 0, 0.0992], ["As", "4j", 0.5, 0, 0.2978], ["Te", "2d", 0.5, 0, 0.5]], "relaxed_in": "r²SCAN+rVV10", "starting_structure": "a calculated one from the Alexandria database"}, "ground_state": {"method": "r²SCAN+rVV10", "program": "dft", "energy_above_hull_meV_per_atom": 10, "magnetic_order": "none"}, "notes_on_the_results": {"notes": ["By Löwdin's projections, As1's p orbital along the axis of Vzz holds 1.33 electrons, and the two across it 1.33 each on average; As2's p orbital along the axis of Vzz holds 1.32 electrons, and the two across it 1.32 each on average. These counts move charge from anions to cations, so they compare only between sites with like neighbours, and to about 0.03 electron. In our tests an imbalance of under 0.2 electron followed the gradient poorly.", "The remaining notes are on the crystal's structure and ground state.", "Another structure of this formula, one built by analogy with a form of Th₅As₄Te, in space group C2/m, lies 10 meV per atom below the crystal."]}, "run_times": {"this_property": ["r²SCAN+rVV10 single point with electric field gradients, 2 runs (10 atoms): 22 s (640 k-points) and 35 s (1,620 k-points) on 16 vCPUs (AMD EPYC).", "r²SCAN+rVV10 single point (10 atoms, 336 k-points): 19 s on 16 vCPUs (AMD EPYC).", "Together these used 20 vCPU-minutes."]}}